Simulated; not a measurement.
{"title": "On GaF₃(01-12) at its sixfold site, one Ga atom takes 2 C₂H₅ in exchange for the surface's halide", "sort": "ligand exchange", "process": "A model of a step in thermal atomic layer etching. Materials and reagents are varied systematically, so this pair needn't be a known or workable etch.", "surface": "GaF₃(01-12) at its sixfold site. The reacting atom is one of the top Ga atoms, chosen for its bonds to F. It starts with 6 F as neighbours, of which 1 F is terminal.", "notation": "Each energy is that of its equation's right side less the left, so it's negative where energy is released. What isn't in square brackets is a gas.", "series": [{"series": "On fluorides and fluorinated surfaces, a metal atom takes 2 C₂H₅ in exchange for the surface's halide", "what_changes": "the surface", "here": "GaF₃(01-12) at its sixfold site"}, {"series": "On surfaces of GaF₃, a metal atom takes 2 C₂H₅ in exchange for the surface's halide", "what_changes": "the face or the site", "here": "GaF₃(01-12) at its sixfold site"}, {"series": "On GaF₃(01-12) at its sixfold site, one Ga atom takes 2 of an anionic ligand in exchange for the surface's halide", "what_changes": "the ligand", "here": "C₂H₅"}, {"series": "On GaF₃(01-12) at its sixfold site, one Ga atom takes one C₂H₅ after another", "what_changes": "their number", "here": 2}], "method": {"slab": "The slab was cut from the crystal, at r²SCAN+rVV10's lattice, as a stoichiometric and nonpolar one whose ending the learned potential PET-MAD chose. Both its sides were relaxed in r²SCAN+rVV10 before its lowest atoms were held. For this record DFT relaxed all but the 56 held atoms of the slab's 192 (Ga₄₈F₁₄₄), in a periodic cell of 14.21 by 14.21 Å at 86° (2.01 nm²) that is 30 Å high.", "dft": "Plane-wave PAW DFT in our DFT code, with a cutoff of 570 eV (around which the plane waves fade out), the Γ point alone, Gaussian smearing of 0.02 eV and a dipole correction. Each gas is one molecule in a box, at the same cutoff. Structures were converged on r²SCAN+rVV10's own forces, to 0.03 eV/Å unless a doubt says otherwise, by our optimiser, in which a learned potential only chooses the next point. Each energy is then a single point with a search for lower electronic states, magnetic ones included. The values in HSE06-D3(BJ), rev-vdW-DF2, RPBE and ωB97M-V are such single points on r²SCAN+rVV10's structures, and not those methods' own minima or saddles. RPBE has no dispersion term, so can put a state that dispersion binds, as it does a large adsorbed molecule, far too high.", "search": "Each changed surface was searched with the potential PET-MAD-S 1.6, learned from r²SCAN without spin, with D3(BJ) added, in 144 to 816 relaxations from random starts, short hot dynamics, ligands placed anew and hops of anions. Only forms in which every ligand is whole and bonded to the reacting atom, and no other metal atom has moved by over 1.6 Å, were counted. Those counts include a deeper search, from new starts and with more moves of anions, for the surface with 2 C₂H₅ on its Ga atom and 2 F fewer and the surface without its Ga atom and 3 F. For the surface with 2 C₂H₅ on its Ga atom and 2 F fewer, DFT also relaxed a form that was found from another start. The vacancy was also searched without the limit on moves. Molecules' shapes and spins were searched with the learned potential OrbMol-v2. DFT relaxed the lowest one or few of each, and its own lowest is given. A lower form may exist.", "crystal": "The bulk crystal is GaF₃ in the space group R-3c, relaxed in r²SCAN+rVV10, with a 5×5×5 mesh of k-points."}, "known_errors": ["This sort missed our check against the temperatures at which chlorosilanes and TiCl₄ begin to etch fluoride powders, which tests only an order. Over 17 cases, the energy of an atom's whole removal from one flat face in r²SCAN+rVV10 put 28 of 38 like pairs (74%) in the measured order, where the mark was 75% and chance gives 50%. Those cases rest on seven slabs, and no other ligand or sort of surface was tested.", "A search with twice the effort and another seed led DFT to a form of one of the changed surfaces over 0.1 eV lower in 11 of 46 repeated cases (by up to 1.33 eV). Those repeats were made without any deeper search. On halides, slabs with 1.5 to 2.1 times the atoms changed 12 cases' energies by 0.076 eV on average (2.1% of their mean size), and by at most 0.22. VASP, on the same structures and where it found the same total moments, changed 26 cases' energies by 0.035 eV on average (1.3% of their mean size), and by at most 0.18. A finer k-mesh changed 24 cases' energies by 0.007 eV on average (0.2% of their mean size), and by at most 0.08.", "With two or more ligands on the atom, one search alone can miss a far lower form. ", "Molecules and crystals passed our check of the changes between like cases, against measured or tabulated enthalpies, which include the vibrations that these energies lack. r²SCAN+rVV10's mean errors, with their shares of the enthalpies' mean size, were 0.17 eV (5%) for 19 sublimations of halides, 0.10 eV (9%) for 13 gaseous dimers and adducts, 0.31 eV (33%) for 9 gas reactions that each exchange two to four F for Cl (half of it from InF₃ alone) and 0.33 eV (35%) for 4 reactions that form gaseous acetylacetonates. In the first two groups its values mostly lie above the enthalpies. On r²SCAN+rVV10's structures the four shares were 4, 8, 50 and 52% in HSE06-D3(BJ); 11, 10, 39 and 46% in rev-vdW-DF2; 43, 42, 41 and 53% in RPBE; 4, 5, 35 and 24% in ωB97M-V.", "Energies are electronic ones, extrapolated to no smearing, with no zero-point, thermal or entropy terms and no spin–orbit coupling. They hold for this slab and coverage, and the slab's size wasn't varied for this case.", "These are differences between minima. No barrier was calculated, nor any decomposition of the ligands, and each gas is the one written molecule, though some would condense or form larger ones."], "values": [{"quantity": "energy to take up the last ligand from its acid", "definition": "[the surface with 1 C₂H₅ on its Ga atom and 1 F fewer] + C₂H₆ → [the surface with 2 C₂H₅ on its Ga atom and 2 F fewer] + HF", "eV": {"r²SCAN+rVV10": 2.1, "HSE06-D3(BJ)": 1.79, "rev-vdW-DF2": 1.72, "ωB97M-V": 1.98}}, {"quantity": "energy for the atom to leave with its ligands", "definition": "[the surface with 2 C₂H₅ on its Ga atom and 2 F fewer] → [the surface without its Ga atom and 3 F] + GaF(C₂H₅)₂", "eV": {"r²SCAN+rVV10": 3.55, "HSE06-D3(BJ)": 3.17, "rev-vdW-DF2": 2.9, "ωB97M-V": 3.33}}, {"quantity": "energy for the atom to leave as its plain halide", "definition": "[the starting surface] → [the surface without its Ga atom and 3 F] + GaF₃", "eV": {"r²SCAN+rVV10": 4.67, "HSE06-D3(BJ)": 4.11, "rev-vdW-DF2": 3.62, "RPBE": 2.06, "ωB97M-V": 4.39}, "agreement": "The 4 methods with dispersion agree on the sign, and span 1.05 eV, or 22% of r²SCAN+rVV10's value. RPBE, without dispersion, has the same sign as r²SCAN+rVV10."}, {"quantity": "energy of the whole removal from this site", "definition": "[the starting surface] + 2 C₂H₆ → [the surface without its Ga atom and 3 F] + GaF(C₂H₅)₂ + 2 HF", "eV": {"r²SCAN+rVV10": 6.42, "HSE06-D3(BJ)": 5.66, "rev-vdW-DF2": 5.21, "RPBE": 3.75, "ωB97M-V": 6.01}, "agreement": "The 4 methods with dispersion agree on the sign, and span 1.21 eV, or 19% of r²SCAN+rVV10's value. RPBE, without dispersion, has the same sign as r²SCAN+rVV10."}, {"quantity": "energy of the vacancy's healing", "definition": "[the surface without its Ga atom and 3 F] → [the surface without its Ga atom and 3 F, with its other metal atoms free to change sites]", "eV": {"r²SCAN+rVV10": -0.97, "HSE06-D3(BJ)": -0.92, "rev-vdW-DF2": -0.96, "RPBE": -1.15, "ωB97M-V": -0.94}, "agreement": "The 4 methods with dispersion agree on the sign, and span 0.05 eV, or 5% of r²SCAN+rVV10's value. RPBE, without dispersion, has the same sign as r²SCAN+rVV10."}, {"quantity": "energy of the whole removal from the bulk crystal", "definition": "[one Ga atom's share of the bulk crystal] + 2 C₂H₆ → GaF(C₂H₅)₂ + 2 HF", "eV": {"r²SCAN+rVV10": 4.68, "HSE06-D3(BJ)": 4.08, "rev-vdW-DF2": 3.8, "RPBE": 2.83, "ωB97M-V": 4.38}, "agreement": "The 4 methods with dispersion agree on the sign, and span 0.88 eV, or 19% of r²SCAN+rVV10's value. RPBE, without dispersion, has the same sign as r²SCAN+rVV10."}, {"quantity": "dimerisation energy of the product", "definition": "2 GaF(C₂H₅)₂ → (GaF(C₂H₅)₂)₂", "eV": {"r²SCAN+rVV10": -1.83, "HSE06-D3(BJ)": -1.63, "rev-vdW-DF2": -1.52, "RPBE": -0.96, "ωB97M-V": -1.75}, "agreement": "The 4 methods with dispersion agree on the sign, and span 0.31 eV, or 17% of r²SCAN+rVV10's value. RPBE, without dispersion, has the same sign as r²SCAN+rVV10."}, {"quantity": "energy to take up the last ligand from another reagent", "definition": "[the surface with 1 C₂H₅ on its Ga atom and 1 F fewer] + Zn(C₂H₅)₂ → [the surface with 2 C₂H₅ on its Ga atom and 2 F fewer] + ZnF(C₂H₅)", "eV": {"r²SCAN+rVV10": 0.78, "HSE06-D3(BJ)": 0.57, "rev-vdW-DF2": 0.45, "ωB97M-V": 0.72}}, {"quantity": "energy of the whole removal from this site by that reagent", "definition": "[the starting surface] + 2 Zn(C₂H₅)₂ → [the surface without its Ga atom and 3 F] + GaF(C₂H₅)₂ + 2 ZnF(C₂H₅)", "eV": {"r²SCAN+rVV10": 3.78, "HSE06-D3(BJ)": 3.23, "rev-vdW-DF2": 2.67, "RPBE": 1.19, "ωB97M-V": 3.49}, "agreement": "RPBE, without dispersion, has the same sign as r²SCAN+rVV10."}], "notes": ["In the search for the surface with 1 C₂H₅ on its Ga atom and 1 F fewer, the learned potential met a form 0.48 eV below its own lowest, in which a ligand broke up or bonded to another atom than a metal's, and which DFT didn't calculate. That form was passed over, so the state may be metastable.", "In the search for the surface with 2 C₂H₅ on its Ga atom and 2 F fewer, the learned potential met a form 1.26 eV below the given one, in which a ligand broke up or bonded to another atom than a metal's, and which DFT didn't calculate. That form was passed over, so the state may be metastable.", "With 2 C₂H₅, a ligand is mainly bonded to a neighbouring Ga atom.", "The energies of leaving and removal are to the vacancy at the atom's own site. Adding the energy of healing gives them once its neighbours have moved."], "states": {"about": "All of these are r²SCAN+rVV10's, unless a key names another method. An atom's number is its place in the cell, and a bonded neighbour is any atom within about 1.3 times the sum of the covalent radii. A slab's gap and edges are those of the whole thin slab at its k-points, surface states and underside included, so they aren't the material's own. Where a molecule has no bound empty level, its LUMO is a state of its box. The dipole is the whole cell's, and is positive where its positive end is on top. Numbers differ from state to state. Positions are those of the reacting atom, its ligands and their bonded neighbours, or of the atoms around a vacancy, with the vacuum along +z.", "each": [{"state": "the starting surface", "formula": "Ga₄₈F₁₄₄", "bonded_neighbours_Å": {"Ga46": "F182 1.74, F141 1.92, F149 1.94, F171 1.94, F168 1.96, F128 1.96"}, "bonds_that_tie_it_to_the_surface_Å": {"Ga46": [1.92, 1.94, 1.94, 1.96, 1.96]}, "bader_charges_e": {"Ga46": 2.22}, "gap_eV": {"r²SCAN+rVV10": 4.49, "HSE06-D3(BJ)": 6.03}, "band_edges_from_the_vacuum_eV": {"r²SCAN+rVV10": {"highest_filled": -10.25, "lowest_empty": -5.76}, "HSE06-D3(BJ)": {"highest_filled": -11.43, "lowest_empty": -5.4}}, "dipole_e_Å": 0.0, "positions_Å": "Ga46 4.77 7.76 15.10; F128 5.06 7.21 13.24; F141 6.63 7.32 15.37; F149 4.32 5.91 15.44; F168 5.35 9.52 14.47; F171 2.97 8.10 14.45; F182 4.41 8.32 16.70"}, {"state": "the surface with 1 C₂H₅ on its Ga atom and 1 F fewer", "formula": "Ga₄₈C₂H₅F₁₄₃", "other_starts_relaxed_by_dft_lie_higher_by_eV": [0.27], "bonded_neighbours_Å": {"Ga46": "C192 1.96, F141 1.99, F171 2.01, F149 2.01, F168 2.02, F128 2.02"}, "bonds_that_tie_it_to_the_surface_Å": {"Ga46": [1.99, 2.01, 2.01, 2.02, 2.02]}, "ligands'_bonds_to_metal_atoms_Å": ["C₂H₅: C192–Ga46 1.96"], "rise_from_its_starting_place_Å": 0.12, "bader_charges_e": {"Ga46": 1.88, "C192": -0.33, "sum over the ligands": -0.25}, "gap_eV": {"r²SCAN+rVV10": 3.08, "HSE06-D3(BJ)": 4.06}, "dipole_e_Å": 0.53}, {"state": "the surface with 2 C₂H₅ on its Ga atom and 2 F fewer", "formula": "Ga₄₈C₄H₁₀F₁₄₂", "other_starts_relaxed_by_dft_lie_higher_by_eV": [0.72, 0.74, 0.76, 0.88], "bonded_neighbours_Å": {"Ga46": "F141 1.87, F149 1.97, F168 2.06, C198 1.94"}, "bonds_that_tie_it_to_the_surface_Å": {"Ga46": [1.87, 1.97, 2.06]}, "ligands'_bonds_to_metal_atoms_Å": ["C₂H₅: C191–Ga44 1.96, C191–Ga46 2.59", "C₂H₅: C198–Ga46 1.94"], "rise_from_its_starting_place_Å": 1.14, "bader_charges_e": {"Ga46": 1.72, "C198": -0.33, "sum over the ligands": -0.43}, "gap_eV": {"r²SCAN+rVV10": 3.46, "HSE06-D3(BJ)": 4.41}, "band_edges_from_the_vacuum_eV": {"r²SCAN+rVV10": {"highest_filled": -8.2, "lowest_empty": -4.75}, "HSE06-D3(BJ)": {"highest_filled": -8.8, "lowest_empty": -4.39}}, "dipole_e_Å": 1.22, "positions_Å": "Ga44 1.15 7.76 14.89; Ga46 5.19 7.64 16.23; F141 6.77 7.22 15.33; F149 4.63 5.82 15.72; F168 5.29 9.47 15.31; C191 2.60 7.81 16.21; C192 2.23 8.56 17.49; H193 3.37 8.31 15.59; H194 2.81 6.76 16.39; H195 2.16 9.63 17.34; H196 2.96 8.38 18.28; H197 1.27 8.21 17.86; C198 5.58 7.89 18.12; C199 7.09 7.81 18.36; H200 5.04 7.11 18.66; H201 5.18 8.86 18.41; H202 7.50 6.85 18.04; H203 7.29 7.91 19.43; H204 7.62 8.61 17.86"}, {"state": "C₂H₆", "formula": "C₂H₆", "bonded_neighbours_Å": {"H1": "C2 1.09"}, "bader_charges_e": {"H1": -0.02, "C2": 0.06}}, {"state": "HF", "formula": "HF", "bonded_neighbours_Å": {"H1": "F2 0.92"}, "bader_charges_e": {"H1": 0.72, "F2": -0.72}}, {"state": "the surface without its Ga atom and 3 F", "formula": "Ga₄₇F₁₄₁", "other_starts_relaxed_by_dft_lie_higher_by_eV": [0.04, 0.28, 0.29], "bonded_neighbours_Å": {"F178": "Ga34 1.86, Ga44 2.02", "F165": "Ga42 1.74", "F140": "Ga31 1.74", "F127": "Ga25 1.88, Ga34 1.93", "Ga34": "F147 1.80, F148 1.85, F178 1.86, F127 1.93, F170 1.94", "Ga44": "F168 1.84, F95 1.85, F171 1.87, F169 1.95, F178 2.02, F179 2.05", "Ga35": "F177 1.73, F162 1.84, F142 1.87, F149 1.89, F143 1.94"}, "gap_eV": {"r²SCAN+rVV10": 4.25, "HSE06-D3(BJ)": 5.78}, "dipole_e_Å": 0.52, "positions_Å": "Ga34 4.30 5.63 14.39; Ga35 4.36 0.48 15.04; Ga44 1.24 7.34 14.86; F127 5.02 6.93 13.16; F140 6.70 7.30 15.70; F165 5.46 9.54 14.65; F178 3.23 7.01 15.01"}, {"state": "GaF(C₂H₅)₂", "formula": "GaC₄H₁₀F", "bonded_neighbours_Å": {"Ga1": "F2 1.77, C10 1.95, C3 1.95"}, "bader_charges_e": {"Ga1": 1.46, "F2": -0.76, "C3": -0.36, "C10": -0.36}, "homo_lumo_gap_eV": {"r²SCAN+rVV10": 5.2, "HSE06-D3(BJ)": 5.95}, "positions_Å": "Ga1 8.04 7.94 8.65; F2 8.19 6.19 8.41; C3 8.11 8.40 10.55; C4 7.95 9.88 10.89; H5 7.34 7.79 11.04; H6 9.06 8.00 10.92; H7 6.99 10.27 10.55; H8 8.73 10.49 10.43; H9 8.01 10.05 11.97; C10 7.85 8.87 6.95; C11 7.80 10.40 7.02; H12 6.94 8.47 6.49; H13 8.67 8.53 6.32; H14 8.71 10.81 7.46; H15 6.96 10.75 7.63; H16 7.68 10.84 6.03"}, {"state": "GaF₃", "formula": "GaF₃", "bonded_neighbours_Å": {"Ga1": "F4 1.72, F2 1.72, F3 1.72"}, "bader_charges_e": {"Ga1": 2.07, "F4": -0.69}}, {"state": "the surface without its Ga atom and 3 F, with its other metal atoms free to change sites", "formula": "Ga₄₇F₁₄₁", "other_starts_relaxed_by_dft_lie_higher_by_eV": [0.09, 0.1, 0.11, 0.23], "bonded_neighbours_Å": {"F168": "Ga31 1.72", "Ga31": "F168 1.72, F139 1.84, F138 1.90, F165 1.91, F127 2.01", "F165": "Ga42 1.85, Ga31 1.91", "F127": "Ga25 1.86, Ga31 2.01", "Ga34": "F140 1.72, F149 1.84, F147 1.87, F146 1.92, F171 1.93", "Ga36": "F177 1.76, F146 1.85, F89 1.87, F101 1.88, F104 1.91", "Ga44": "F95 1.85, F170 1.86, F169 1.89, F172 1.95, F97 1.98, F96 1.99", "Ga15": "F174 1.71, F179 1.89, F137 1.90, F99 1.91, F95 1.92"}, "gap_eV": {"r²SCAN+rVV10": 4.44, "HSE06-D3(BJ)": 5.98}, "dipole_e_Å": 0.3}, {"state": "(GaF(C₂H₅)₂)₂", "formula": "Ga₂C₈H₂₀F₂", "bonded_neighbours_Å": {"Ga1": "C10 1.95, C3 1.95, F18 1.96, F2 1.96", "Ga17": "C26 1.95, C19 1.95, F2 1.96, F18 1.96"}, "bader_charges_e": {"Ga1": 1.52, "Ga17": 1.51, "F18": -0.78, "C26": -0.35}}, {"state": "Zn(C₂H₅)₂", "formula": "ZnC₄H₁₀", "bonded_neighbours_Å": {"Zn1": "C2 1.93, C9 1.93"}, "bader_charges_e": {"Zn1": 0.78, "C9": -0.31}}, {"state": "ZnF(C₂H₅)", "formula": "ZnC₂H₅F", "bonded_neighbours_Å": {"Zn1": "F2 1.74, C3 1.90"}, "bader_charges_e": {"Zn1": 0.99, "F2": -0.72, "C3": -0.27}}]}, "run_times": ["r²SCAN+rVV10 relaxation in our DFT code, with the learned potential PET-MAD choosing the steps, 18 runs (188 to 204 atoms): 59 to 524 s each on 16 vCPUs (AMD EPYC, AMD EPYC 9755, Intel Xeon).", "r²SCAN+rVV10 single point in our DFT code, with a search for lower electronic states, 18 runs (188 to 204 atoms): 106 to 351 s each on 16 vCPUs (AMD EPYC, AMD EPYC 9755, Intel Xeon, Intel Xeon 6975P-C).", "search for low forms with the learned potential PET-MAD and D3(BJ), 8 runs (188 to 204 atoms): 1,861 to 7,523 s each on 16 vCPUs (AMD EPYC, Intel Xeon).", "rev-vdW-DF2 single point in our DFT code, with a search for lower electronic states, 5 runs (188 to 204 atoms): 71 to 228 s each on 16 vCPUs (AMD EPYC, AMD EPYC 9755, Intel Xeon).", "RPBE single point in our DFT code, with a search for lower electronic states, 5 runs (188 to 204 atoms): 50 to 232 s each on 16 vCPUs (AMD EPYC, AMD EPYC 9755, Intel Xeon).", "HSE06-D3(BJ) single point in our DFT code, with a search for lower electronic states (192 atoms): 21 s on one H200.", "ωB97M-V single point in our DFT code, with a search for lower electronic states (192 atoms): 58 s on one H200.", "HSE06-D3(BJ) single point in our DFT code, with a search for lower electronic states, 2 runs (198 to 204 atoms): 25 to 28 s each on one H100.", "ωB97M-V single point in our DFT code, with a search for lower electronic states, 4 runs (188 to 204 atoms): 56 to 93 s each on one H100.", "search for a molecule's low forms with the learned potential OrbMol-v2, 7 runs (2 to 31 atoms): 11 to 186 s each on 8 vCPUs (AMD EPYC, Intel Xeon).", "r²SCAN+rVV10 relaxation of a molecule in our DFT code, with the learned potential OrbMol-v2 choosing the steps, 7 runs (2 to 32 atoms): 12 to 72 s each on 16 vCPUs (AMD EPYC).", "r²SCAN+rVV10 single point of a molecule in our DFT code, with a search for lower electronic states, 6 runs (2 to 16 atoms): 29 to 119 s each on 8 vCPUs (AMD EPYC, Intel Xeon).", "rev-vdW-DF2 single point of a molecule in our DFT code, with a search for lower electronic states, 6 runs (2 to 16 atoms): 18 to 37 s each on 8 vCPUs (AMD EPYC).", "RPBE single point of a molecule in our DFT code, with a search for lower electronic states, 6 runs (2 to 16 atoms): 9 to 20 s each on 8 vCPUs (AMD EPYC).", "HSE06-D3(BJ) single point of a molecule in our DFT code, with a search for lower electronic states, 3 runs (2 to 8 atoms): 19 to 24 s each on 8 vCPUs (AMD EPYC).", "ωB97M-V single point of a molecule in our DFT code, with a search for lower electronic states, 3 runs (2 to 8 atoms): 61 to 66 s each on 8 vCPUs (AMD EPYC).", "HSE06-D3(BJ) single point in our DFT code, with a search for lower electronic states, 2 runs (188 atoms): 686 to 738 s each on 16 vCPUs (AMD EPYC, Intel Xeon).", "a run of our DFT code that needed more memory, 2 runs (188 atoms): 745 to 1,726 s each on 16 vCPUs (Intel Xeon).", "HSE06-D3(BJ) single point of a molecule in our DFT code, with a search for lower electronic states, 2 runs (16 to 32 atoms): 91 to 106 s each on 16 vCPUs (AMD EPYC, Intel Xeon).", "ωB97M-V single point of a molecule in our DFT code, with a search for lower electronic states, 2 runs (16 to 32 atoms): 146 to 331 s each on 16 vCPUs (Intel Xeon, Intel Xeon 6975P-C).", "r²SCAN+rVV10 single point of a molecule in our DFT code, with a search for lower electronic states (32 atoms): 146 s on 16 vCPUs (Intel Xeon).", "rev-vdW-DF2 single point of a molecule in our DFT code, with a search for lower electronic states (32 atoms): 36 s on 16 vCPUs (AMD EPYC).", "RPBE single point of a molecule in our DFT code, with a search for lower electronic states (32 atoms): 68 s on 16 vCPUs (Intel Xeon).", "HSE06-D3(BJ) single point of a molecule in our DFT code, with a search for lower electronic states, 2 runs (9 to 15 atoms): 10 to 13 s each on one H200.", "ωB97M-V single point of a molecule in our DFT code, with a search for lower electronic states, 2 runs (9 to 15 atoms): 15 to 20 s each on one H200.", "r²SCAN+rVV10 single point of the bulk crystal in our DFT code, with a search for lower electronic states (8 atoms): 5 s on 16 vCPUs (AMD EPYC).", "rev-vdW-DF2 single point of the bulk crystal in our DFT code, with a search for lower electronic states (8 atoms): 5 s on 16 vCPUs (AMD EPYC).", "RPBE single point of the bulk crystal in our DFT code, with a search for lower electronic states (8 atoms): 4 s on 16 vCPUs (AMD EPYC).", "HSE06-D3(BJ) single point of the bulk crystal in our DFT code, with a search for lower electronic states (8 atoms): 56 s on 16 vCPUs (AMD EPYC).", "ωB97M-V single point of the bulk crystal in our DFT code, with a search for lower electronic states (8 atoms): 18 s on one H200."]}